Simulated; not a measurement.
{"material": "amorphous SiO₂/largely crystalline HfO₂ with an oxide layer of 75% Al and 25% Sc", "family": "dipole layers between amorphous silica and largely crystalline hafnia", "design": {"dopant": "Sc", "codopant": "Al", "share": 75}, "added_cations_1e14_per_cm2": {"Al": 5.44, "Sc": 1.81}, "method": "Learned potentials made this structure. NEP89 quenched the two films, and PET-MAD relaxed them, and then, with every mass set to 25 u, melted the middle of the stack at 5000 K, held it at 3200 K for 4.5 ps, cooled it to 1400 K in 9 ps and then to 100 K, and relaxed it. r²SCAN at 500 eV (PAW, Γ point, dipole correction) then relaxed it for up to 12 steps, towards 0.12 eV/Å. Atoms tagged 0 stayed where the potentials put them, and those tagged 2 moved as one body. The undoped stacks' and crystalline oxides' values were calculated beforehand in the DFT code, with the same PAW files. A threshold shift is the vacuum step of a blank, which is the same stack with a layer of HfO₂, less this stack's.", "check_against_measurements": "This method missed its check: for six elements, differences between mean shifts were 0.32 V off, where 0.25 was allowed and predicting no change gives 0.44. That supports a large change's direction, and not its size. The other quantities are unchecked. Measured with Al alone, in other stacks: +40 mV for each 10¹⁴/cm² (Suarez-Segovia et al., IEEE Electron Device Letters), and +0.12 V for 0.56 nm of its oxide (Zheng et al., IEEE Transactions on Electron Devices, 2022). Measured with Sc alone, in other stacks: −0.05 V for a whole film of its oxide, with fixed charge taken out (Adachi et al., ECS Transactions 11(4), 157, 2007).", "limits": "There is no silicon channel, gate metal or fixed charge, and the layer was put at the interface by hand. The potentials have no explicit long-range electrostatics. PET-MAD's energies favour large dipoles more than r²SCAN's do, so it probably exaggerates differences between layers. The slab's free faces can set its gap. The melt's height is fixed by an assumed volume for each oxide, which the added thickness mostly repeats.", "note": "This is one small glass. Its step scatters from glass to glass by 0.6 to 1.2 V, depending on the layer, so only the mean of many is a prediction. A state's shares are as the DFT code divides it among the atoms, and another division would give other shares.", "zero_of_the_shifts": "The blank only adds HfO₂ to HfO₂, which should shift nothing, yet its vacuum step lies 0.26 ± 0.05 V from that of the stack with no layer, for an unknown cause. So the zero of these shifts is unsure by about that much, and those from the blank were mostly more negative than the measured ones.", "threshold_shift_of_all_cells_V": {"mean": 0.098, "standard_error": 0.076, "cells": 128, "mean_from_the_stack_with_no_layer": 0.363}, "r2SCAN": {"vacuum_step_hafnia_less_silica_eV": -3.306, "slab_gap_eV": 3.007, "highest_filled_state_shares": {"O": 0.95, "Si": 0.01, "Hf": 0.0, "Al": 0.04, "Sc": 0.0}, "lowest_empty_state_shares": {"O": 0.39, "Si": 0.0, "Hf": 0.56, "Al": 0.0, "Sc": 0.04}, "threshold_shift_V": 0.921, "largest_force_left_eV_per_angstrom": 0.104, "dopants": {"Al": {"effective_coordination_number": 3.91, "oxygen_bond_angstrom": 1.784, "share_of_its_oxygens_on_Si": 0.47, "share_of_its_oxygens_on_Hf": 0.35}, "Sc": {"effective_coordination_number": 4.48, "oxygen_bond_angstrom": 2.094, "share_of_its_oxygens_on_Si": 0.64, "share_of_its_oxygens_on_Hf": 0.55}}, "Si_O_Si_bridges": 41, "oxygens_on_one_Si": 14, "O_O_bonds": 0}, "structure_from_the_learned_potentials": {"cell_angstrom": [10.5, 10.5, 29.0], "elements": "O Si Si Si O O O Si O O O Si Si O Si O Si Si Si O Si O O Si O O O Si Si O O O O O Si O O Si O O Si O O O O Si O O Si O O O O Si O Si O O O Si Si O O Si O O O O O O O O Hf O O Hf O O O O Hf O O Hf Hf O Hf O O O Hf O Hf O O O O O Hf O Hf O O O Hf O O Hf O O Hf Hf O O Hf O O O O Hf Hf O O O O Hf O Hf O O Hf O O O Hf O O O Hf O Hf O O Hf Al O Sc O Al O O Al O O O O Al Al Sc O O Al O O", "tags": "11100011111001000110111001011001110001011000001100101011000001110010000121212211121221122211111221212111221211112122221122111122221211222222112111111111111111111111", "positions_angstrom": [[7.686, 5.24, 15.544], [3.964, 4.34, 11.7], [6.353, 7.438, 9.393], [1.159, 3.825, 6.178], [6.919, 7.622, 6.194], [6.469, 1.469, 6.416], [10.046, 4.102, 10.103], [8.843, 3.49, 11.057], [9.853, 10.072, 12.506], [7.68, 0.45, 11.328], [3.939, 10.059, 11.547], [8.874, 3.632, 6.504], [10.361, 4.846, 8.679], [9.581, 0.053, 17.642], [3.841, 4.795, 5.982], [1.033, 4.197, 7.765], [7.846, 0.888, 7.093], [7.111, 1.252, 10.04], [4.682, 10.006, 10.108], [4.77, 3.497, 5.583], [6.831, 5.554, 11.929], [9.992, 0.9, 10.248], [2.031, 8.56, 12.87], [8.081, 8.376, 7.078], [1.217, 0.791, 8.415], [8.217, 4.712, 11.898], [1.856, 8.238, 7.596], [9.149, 0.875, 16.233], [0.558, 10.431, 9.582], [8.982, 2.022, 6.797], [10.392, 9.069, 9.048], [5.56, 4.579, 12.027], [5.502, 8.616, 10.093], [6.932, 6.495, 13.247], [2.26, 1.358, 7.312], [3.602, 4.779, 7.581], [3.718, 9.927, 8.806], [9.233, 0.774, 11.683], [2.317, 4.683, 5.39], [7.619, 2.799, 10.191], [2.412, 9.909, 12.036], [7.567, 8.204, 8.637], [1.594, 2.268, 6.164], [10.159, 4.002, 5.552], [4.715, 6.122, 5.66], [6.066, 3.047, 6.466], [4.619, 9.303, 16.416], [5.533, 0.89, 9.981], [0.318, 7.854, 8.071], [0.245, 6.421, 8.845], [4.09, 7.421, 14.336], [8.157, 9.908, 6.537], [3.191, 5.712, 12.119], [4.162, 3.597, 8.524], [9.324, 2.356, 12.147], [7.569, 6.67, 14.73], [7.372, 3.883, 5.942], [3.384, 2.216, 8.125], [7.768, 0.681, 8.678], [3.17, 9.232, 7.429], [5.41, 7.195, 6.67], [3.954, 4.019, 10.063], [6.79, 6.429, 10.556], [5.07, 8.503, 14.931], [5.585, 6.609, 8.185], [2.811, 0.039, 6.536], [1.631, 9.942, 10.647], [9.612, 7.793, 6.951], [8.996, 4.578, 7.826], [4.389, 8.449, 6.738], [5.712, 3.369, 8.038], [7.859, 1.863, 16.461], [4.229, 0.034, 23.182], [3.112, 4.4, 15.595], [5.702, 0.035, 21.797], [3.099, 0.041, 19.535], [2.937, 8.791, 23.554], [8.222, 7.033, 21.602], [5.067, 9.93, 14.146], [7.086, 8.774, 19.928], [0.613, 1.788, 18.163], [8.225, 3.534, 21.603], [9.836, 7.066, 17.888], [4.23, 3.534, 23.184], [6.814, 5.287, 22.088], [3.02, 1.599, 15.128], [0.522, 5.47, 18.248], [5.697, 7.035, 21.794], [0.13, 1.784, 23.605], [0.13, 8.785, 23.607], [6.203, 1.997, 17.935], [10.027, 3.667, 18.07], [8.602, 3.59, 19.592], [7.134, 1.896, 19.87], [1.891, 5.156, 19.782], [2.976, 0.035, 21.596], [5.377, 8.783, 23.61], [1.858, 8.763, 19.906], [9.482, 3.534, 23.185], [0.645, 8.529, 15.937], [1.563, 5.288, 22.082], [4.364, 8.95, 19.352], [10.342, 2.005, 16.251], [1.408, 6.334, 14.24], [1.567, 1.786, 22.081], [0.446, 7.037, 21.792], [7.131, 7.02, 18.04], [6.817, 1.784, 22.09], [4.772, 3.681, 17.828], [1.888, 1.821, 19.972], [5.84, 8.623, 18.002], [8.504, 7.146, 19.508], [5.702, 3.535, 21.797], [7.107, 5.278, 19.996], [1.566, 8.787, 22.08], [0.451, 0.036, 21.791], [0.128, 5.286, 23.607], [5.375, 5.286, 23.61], [9.641, 5.407, 19.791], [3.35, 3.433, 19.459], [9.479, 7.035, 23.184], [8.228, 0.028, 21.604], [4.397, 5.242, 19.802], [7.377, 3.804, 17.938], [1.766, 0.051, 17.98], [8.345, 0.023, 19.465], [2.974, 3.537, 21.6], [9.484, 0.032, 23.183], [8.188, 5.287, 23.558], [8.19, 1.787, 23.559], [0.596, 8.758, 17.995], [2.934, 5.29, 23.553], [6.496, 7.796, 15.427], [6.798, 10.488, 18.05], [6.815, 8.785, 22.087], [2.97, 7.044, 21.598], [0.449, 3.537, 21.792], [2.938, 1.787, 23.553], [4.226, 7.036, 23.182], [5.378, 1.784, 23.61], [3.244, 7.032, 19.436], [9.632, 8.913, 19.547], [8.188, 8.784, 23.56], [5.859, 5.347, 18.386], [1.565, 4.672, 14.893], [3.425, 3.033, 12.476], [0.327, 9.744, 14.094], [1.858, 0.558, 13.069], [4.351, 0.422, 15.384], [4.636, 6.899, 17.923], [2.264, 3.005, 17.754], [2.777, 6.96, 13.274], [9.64, 1.722, 19.607], [9.218, 10.438, 14.992], [1.861, 7.073, 17.987], [0.206, 5.231, 16.126], [2.307, 2.245, 13.561], [0.122, 6.918, 15.342], [8.854, 3.802, 16.24], [4.422, 1.578, 19.236], [1.038, 3.328, 13.993], [3.547, 2.938, 16.359], [4.994, 1.689, 16.402], [9.066, 7.269, 14.68]]}, "structure_after_r2SCAN": {"cell_angstrom": [10.5, 10.5, 29.0], "elements": "O Si Si Si O O O Si O O O Si Si O Si O Si Si Si O Si O O Si O O O Si Si O O O O O Si O O Si O O Si O O O O Si O O Si O O O O Si O Si O O O Si Si O O Si O O O O O O O O Hf O O Hf O O O O Hf O O Hf Hf O Hf O O O Hf O Hf O O O O O Hf O Hf O O O Hf O O Hf O O Hf Hf O O Hf O O O O Hf Hf O O O O Hf O Hf O O Hf O O O Hf O O O Hf O Hf O O Hf Al O Sc O Al O O Al O O O O Al Al Sc O O Al O O", "tags": "11100011111001000110111001011001110001011000001100101011000001110010000121212211121221122211111221212111221211112122221122111122221211222222112111111111111111111111", "positions_angstrom": [[8.218, 5.384, 15.455], [4.139, 4.38, 11.681], [6.36, 7.437, 9.38], [1.159, 3.825, 6.178], [6.919, 7.622, 6.194], [6.469, 1.469, 6.416], [10.111, 4.062, 10.089], [8.908, 3.463, 11.031], [9.857, 10.036, 12.44], [7.671, 0.47, 11.326], [3.998, 10.126, 11.522], [8.874, 3.632, 6.504], [10.361, 4.846, 8.679], [10.076, 0.128, 17.565], [3.841, 4.795, 5.982], [1.033, 4.197, 7.765], [7.846, 0.888, 7.093], [7.12, 1.271, 10.024], [4.718, 10.024, 10.068], [4.77, 3.497, 5.583], [6.994, 5.59, 11.908], [9.977, 0.898, 10.22], [2.182, 8.591, 12.814], [8.081, 8.376, 7.078], [1.217, 0.791, 8.415], [8.35, 4.719, 11.869], [1.856, 8.238, 7.596], [9.62, 0.95, 16.167], [0.556, 10.432, 9.567], [8.982, 2.022, 6.797], [10.392, 9.069, 9.048], [5.72, 4.626, 12.089], [5.512, 8.617, 10.096], [7.264, 6.573, 13.192], [2.26, 1.358, 7.312], [3.602, 4.779, 7.581], [3.718, 9.927, 8.806], [9.232, 0.76, 11.651], [2.317, 4.683, 5.39], [7.649, 2.81, 10.198], [2.48, 9.971, 11.993], [7.567, 8.204, 8.637], [1.594, 2.268, 6.164], [10.159, 4.002, 5.552], [4.715, 6.122, 5.66], [6.066, 3.047, 6.466], [5.08, 9.417, 16.228], [5.545, 0.916, 9.945], [0.318, 7.854, 8.071], [0.245, 6.421, 8.845], [4.496, 7.612, 14.129], [8.157, 9.908, 6.537], [3.404, 5.778, 12.087], [4.162, 3.597, 8.524], [9.372, 2.332, 12.139], [8.018, 6.78, 14.607], [7.372, 3.883, 5.942], [3.384, 2.216, 8.125], [7.768, 0.681, 8.678], [3.17, 9.232, 7.429], [5.41, 7.195, 6.67], [4.064, 4.051, 10.067], [6.851, 6.449, 10.547], [5.534, 8.632, 14.736], [5.585, 6.609, 8.185], [2.811, 0.039, 6.536], [1.632, 9.989, 10.657], [9.612, 7.793, 6.951], [8.996, 4.578, 7.826], [4.389, 8.449, 6.738], [5.712, 3.369, 8.038], [8.375, 1.986, 16.414], [4.81, 0.134, 23.057], [3.572, 4.485, 15.477], [6.282, 0.135, 21.672], [3.642, 0.136, 19.406], [3.517, 8.891, 23.429], [8.802, 7.133, 21.478], [5.613, 10.066, 13.98], [7.632, 8.869, 19.814], [1.136, 1.864, 18.052], [8.806, 3.634, 21.479], [10.348, 7.142, 17.778], [4.81, 3.634, 23.06], [7.394, 5.387, 21.963], [3.465, 1.656, 14.991], [1.042, 5.555, 18.175], [6.277, 7.135, 21.67], [0.711, 1.884, 23.48], [0.71, 8.885, 23.482], [6.712, 2.099, 17.79], [10.572, 3.739, 17.972], [9.135, 3.667, 19.459], [7.67, 1.997, 19.732], [2.442, 5.232, 19.664], [3.557, 0.135, 21.471], [5.958, 8.883, 23.485], [2.428, 8.862, 19.81], [10.062, 3.634, 23.06], [1.03, 8.608, 15.88], [2.144, 5.389, 21.958], [4.902, 9.06, 19.143], [10.849, 2.026, 16.154], [1.824, 6.43, 14.249], [2.147, 1.886, 21.956], [1.026, 7.137, 21.667], [7.656, 7.132, 17.896], [7.397, 1.884, 21.965], [5.306, 3.781, 17.714], [2.436, 1.924, 19.853], [6.352, 8.717, 17.753], [9.02, 7.239, 19.376], [6.282, 3.635, 21.673], [7.649, 5.394, 19.871], [2.146, 8.887, 21.955], [1.031, 0.136, 21.666], [0.709, 5.386, 23.482], [5.955, 5.386, 23.486], [10.175, 5.494, 19.686], [3.894, 3.533, 19.319], [10.06, 7.135, 23.059], [8.808, 0.128, 21.479], [4.943, 5.358, 19.673], [7.911, 3.932, 17.815], [2.283, 0.128, 17.879], [8.853, 0.101, 19.34], [3.555, 3.637, 21.475], [10.065, 0.132, 23.059], [8.768, 5.387, 23.433], [8.771, 1.887, 23.434], [1.102, 8.856, 17.893], [3.515, 5.39, 23.429], [6.935, 7.904, 15.326], [7.289, 10.574, 17.919], [7.396, 8.885, 21.963], [3.55, 7.144, 21.473], [1.03, 3.637, 21.667], [3.518, 1.887, 23.428], [4.807, 7.136, 23.058], [5.959, 1.884, 23.485], [3.796, 7.151, 19.291], [10.167, 8.996, 19.448], [8.768, 8.884, 23.436], [6.398, 5.453, 18.254], [2.012, 4.757, 14.812], [3.584, 3.075, 12.448], [0.397, 9.589, 13.938], [1.932, 0.581, 13.078], [4.84, 0.539, 15.198], [5.154, 6.988, 17.766], [2.801, 3.066, 17.623], [3.099, 7.083, 13.196], [10.173, 1.804, 19.505], [9.487, 10.466, 14.976], [2.373, 7.168, 17.891], [0.645, 5.308, 16.075], [2.509, 2.245, 13.533], [0.525, 6.986, 15.328], [9.39, 3.911, 16.129], [4.958, 1.672, 19.112], [1.328, 3.402, 14.051], [4.017, 2.999, 16.189], [5.475, 1.786, 16.258], [9.524, 7.422, 14.52]]}, "run_times": ["melt and quench of 2 cells with the learned potential PET-MAD, 64 runs (164 atoms): 2,439 to 7,395 s each on 4 vCPUs (AMD EPYC, Intel Xeon).", "r²SCAN relaxation, 128 runs (164 atoms): 96 to 941 s each on 16 vCPUs (AMD EPYC, Intel Xeon).", "HSE06 single point, 4 runs (164 atoms): 360 to 808 s each on 16 vCPUs (AMD EPYC, Intel Xeon)."]}